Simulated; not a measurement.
{"formula": "VO2", "space_group": "P2_1/c", "property": "band gap", "method": {"name": "HSE06, without phonons or spin–orbit coupling", "program": "dft", "known_error": "In our tests on seven magnetic oxides of Ti or V, HSE06's gap was 0.9 to 2.2 eV wider than the measured one."}, "notes": ["The least direct gap is taken within one spin.", "HSE06's band edges were sought on its k-mesh, at points where the ground state's bands lie at or near their edges, and where its own levels pointed to a narrower gap. So a place that symmetry doesn't fix is usually taken from those bands, and is only rough.", "HSE06 can hold up moments and open a false gap in a compound that is really a metal, as many with one d electron or a mixed valence are.", "Coordinates of k are in the reciprocal axes of the conventional cell.", "The remaining notes are on the crystal's structure and ground state.", "r²SCAN+U can choose the wrong magnetic order, or give one to a crystal that really has none.", "A U can give moments to a compound with one d electron that really has none, as it does the metal SrVO₃, and VO₂, whose ions really pair."], "caution": "The crystal's structure or ground state is in some doubt; see the notes after the results.", "structure": {"cell": {"a": 5.362, "b": 4.458, "c": 5.351, "beta": 111.95}, "sites": [["V", "4e", 0.2482, 0.01, 0.2363], ["O", "4e", 0.1021, 0.7019, 0.4053], ["O", "4e", 0.4018, 0.2006, 0.6085]], "relaxed_in": "r²SCAN+U (U = 1 eV on V)", "starting_structure": "a measured one from the Crystallography Open Database"}, "values": {"band_gap_eV": 1.93, "gap_type": "indirect", "valence_top_at": "near k = (0.5, 0.1, 0)", "conduction_bottom_at": "zone-boundary point k = (0.5, 0.5, −0.5)", "least_direct_gap_eV": 2.15, "least_direct_gap_at": "near k = (0.06, 0.17, −0.5)", "sizes_of_the_largest_moments_within_atomic_spheres_μB": {"V": 0.8}}, "measured": ["The measured band gap is about 0.6 eV, at an unstated temperature, taken here to be of the form with space group P2_1/c (quoted by Huffman et al., arXiv:1307.6022, 2013).", "A measured gap includes the effects of vibrations and of spin–orbit coupling, which usually narrow it, and an optical one is lower again by the exciton's binding. Where the gap is indirect, a value that isn't said to be direct or indirect may be the lowest direct gap.", "Measured: band gap 0.6 eV.", "Measured: band gap 0.6 eV (monoclinic M1).", "Measured: band gap 0.6 eV (298 K)."], "ground_state": {"method": "r²SCAN+U", "program": "dft", "energy_above_hull_meV_per_atom": 0, "band_gap_eV": 0.51, "magnetic_order": "ferromagnetic", "kind_of_order_is_decided_in_this_method": false}, "notes_on_the_results": {"notes": ["Both edges belong to the majority spin.", "The remaining notes are on the crystal's structure and ground state.", "The magnetic order is undecided, since the lowest states are too close to rank with confidence.", "The gap depends on the order: in r²SCAN+U and on the same k-points, another state, with opposed spins and no net moment, has a gap that is 0.41 eV wider."]}, "run_times": {"this_property": ["HSE06 single point with band energies (12 atoms, 75 k-points, bands at 5 k-points, spin-polarised): 91 s on 16 vCPUs (AMD EPYC)."]}}